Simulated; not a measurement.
{"formula": "RbKCdCl4", "space_group": "I4mm", "property": "refractive index and optical absorption", "method": {"name": "r²SCAN+rVV10 by independent particles, moved to HSE06's gap, without excitons, local fields, phonons or spin–orbit coupling", "program": "dft", "known_error": "In our tests on 54 crystals with direct gaps over 1.2 eV, it missed the refractive index measured below the gap by 3% on average, while Abbe numbers were about a quarter too high, and absorption near the edge was often only half the measured."}, "notes": ["The onsets rest on HSE06's gap, which is too narrow in such halides, and leave out excitons, which lower a real edge and so take back part of that error. In our tests on five, that gap lay from 1.5 eV under the measured edge of absorption to 0.3 above it.", "The remaining notes are on the crystal's structure and ground state.", "The gap of a halide in r²SCAN+rVV10 is typically 25 to 35% too narrow, by our tests."], "values": {"refractive_index_at_long_wavelengths": 1.66, "electronic_permittivity": 2.74, "refractive_index_at_589_nm": 1.68, "birefringence_at_long_wavelengths": 0.003, "birefringence_at_589_nm": 0.003, "abbe_number": 39, "onset_of_direct_absorption_at_1_per_μm_eV": 5.11, "onset_above_band_gap_eV": 0.49, "onset_of_direct_absorption_at_10_per_μm_eV": 5.71, "direct_absorption_at_589_nm_per_μm": 0, "efficiency_of_an_ideal_solar_cell_0.5_μm_thick_by_direct_absorption_percent": 0.0}, "structure": {"cell": {"a": 5.157, "c": 15.826}, "sites": [["Rb", "2a", 0, 0, 0], ["K", "2a", 0, 0, 0.2773], ["Cd", "2a", 0, 0, 0.6378], ["Cl", "2a", 0, 0, 0.4737], ["Cl", "2a", 0, 0, 0.8015], ["Cl", "4b", 0, 0.5, 0.1418]], "relaxed_in": "r²SCAN+rVV10", "starting_structure": "a calculated one from the Alexandria database"}, "ground_state": {"method": "r²SCAN+rVV10", "program": "dft", "energy_above_hull_meV_per_atom": 37, "magnetic_order": "none"}, "notes_on_the_results": {"notes": ["Every transition is moved up by 0.79 eV, which makes the least direct gap 5.06 eV, as in HSE06. The band gap in HSE06 is 4.62 eV, and without phonons nothing is absorbed between the two.", "The transition across r²SCAN+rVV10's least direct gap, at Γ, is allowed: its Kane energy 2|p|²/m is 1.46 eV, as a mean over polarisations (2.2 across c and 0.00 along c). That is summed over the 2 transitions within about 0.03 eV of the lowest.", "Some polarisation reaches 1 per μm at 5.09 eV, and at 5.26 eV all of them do, a spread of 0.17 eV. By axis, it is first reached at 5.09 eV across c and 5.26 eV along c.", "Up to 12 eV, the mean ε₂, smoothed by 0.1 eV, has peaks of 1.1 at 6.1 eV, 2.8 at 7.9 eV and 3.5 at 10.7 eV."]}, "run_times": {"this_property": ["HSE06 single point with band energies (7 atoms, 32 k-points, bands at 3 k-points): 21 s on 16 vCPUs (Intel Xeon).", "r²SCAN+rVV10 single point with independent-particle optics (7 atoms, 72 k-points, 71 bands, k·p interpolation between the k-points): 61 s on 4 vCPUs (Intel Xeon).", "r²SCAN+rVV10 single point with independent-particle optics (7 atoms, 72 k-points, 1 k-point for the optics, 19 empty bands): 45 s on 4 vCPUs (Intel Xeon).", "Together these used 13 vCPU-minutes."]}}